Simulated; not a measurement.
{"material": "amorphous Hf₄₀Zr₄₀Y₂₀ oxynitride with 19% N", "family": "amorphous high-κ oxides", "design": {"base": "Y", "second": "Hf", "second_percent": 40, "third": "Zr", "third_percent": 40, "fourth": null, "fourth_percent": 0, "nitrogen": 19}, "nominal_atomic_percent": {"Hf": 14.62, "N": 12.05, "O": 51.39, "Y": 7.31, "Zr": 14.62}, "method": "The learned potential PET-MAD-S 1.6 cooled 6 melts of about 99 atoms (starting temperature 4000 to 4500 K) at 96 to 260 K/ps, with its pressure corrected to DFT's, to 45% of their starting temperature, and then to 300 K in a few ps. r²SCAN+rVV10 then relaxed each glass's atoms and volume at 0 K. Springs kept the hot anions from pairing. So fast a quench leaves more disorder than a real glass has, and the composition may really crystallise or unmix. VASP then calculated the cells in r²SCAN+rVV10 at one k-point, without spin. A cell counts as relaxed if no force is over 0.15 eV/Å. A learned potential proposes how the ions follow a strain or a field, and directions in which it slides are pinned. That can leave one cell's modulus a fifth too high. The moduli are Voigt's averages, an upper bound. Neighbours are counted within 1.32 times the cation's usual distance to its three nearest anions, and their means are over the cations. The mean bond length averages each kind of bond's median. The formation energy is from the elements' crystals and molecules, whose runs had their own cutoff and k-meshes, with no correction. The electrons' responses are plain r²SCAN's. The spectrum is of independent electrons on a finer mesh, with the empty bands raised by HSE06's shift. Tauc's line is fitted where α is 30,000 to 200,000 per cm, and no gap is given where it ends well below the cells' lowest transitions. The index is at 633 nm, from ε∞ in a finite field, with that spectrum's dispersion.", "check_against_measurements": {"summary": "Against measurements on dense films and bulk glasses of oxides and oxynitrides, this method's mean error, and its root-mean-square error in a change, were: density 1% low and 5% (45 cases); Young's modulus 18% low and 21% (29 cases); index 1% high and 3% (34 cases); dielectric constant κ 3% low and 37% (76 cases); Tauc gap 13% low and 23% (31 cases, and 1 with no value). Over amorphous materials of all sorts, they were 1% high and 2% for 50 bond lengths, and 1% high and 13% for 53 coordination numbers. No formation energy or thermal conductivity was compared.", "properties": {"density": {"bar": "met", "least_change_taken_as_resolved": "12%"}, "Young's modulus": {"bar": "missed, with an error in a change of 21% (23% among films), against a bar of 11% and 64% for predicting no change", "least_change_taken_as_resolved": "26%"}, "refractive index": {"bar": "missed, with an error in a change of 4.1% among films, against a bar of 3.5% and 19% for predicting no change", "least_change_taken_as_resolved": "7%"}, "dielectric constant κ": {"bar": "missed, with an error in a change of 37% (45% among films), against a bar of 15% and 90% for predicting no change", "least_change_taken_as_resolved": "57%"}, "Tauc gap": {"bar": "missed, with an error in a change of 23%, against a bar of 9% and 39% for predicting no change", "least_change_taken_as_resolved": "26%"}, "mean bond length": {"bar": "missed, with an error in a change of 2.7% among films, against a bar of 2% and 22% for predicting no change", "least_change_taken_as_resolved": "4%"}, "mean coordination number": {"bar": "missed, with an error in a change of 13% (15% among films), against a bar of 10% and 69% for predicting no change", "least_change_taken_as_resolved": "17%"}}}, "known_limit": "In the comparison with measurements, five of nine films with much La or Zr had a calculated κ of 1.6 to 1.8 times the measured one, though two of LaLuO₃ had a third too little. So a rise in κ that comes from adding either may not be real.", "density_g_per_cm3": {"mean": 7.196, "standard_error": 0.081, "cells": 6}, "youngs_modulus_gpa": {"mean": 132.341, "standard_error": 5.055, "cells": 6}, "refractive_index": {"mean": 2.266, "standard_error": 0.004, "cells": 4}, "static_dielectric_constant": {"mean": 23.621, "standard_error": 0.156, "cells": 4}, "tauc_gap_ev": {"mean": 3.715, "standard_error": 0.076, "cells": 4}, "mean_coordination": {"mean": 6.252, "standard_error": 0.046, "cells": 6}, "mean_bond_length_angstrom": {"mean": 2.176, "standard_error": 0.003, "cells": 6}, "formation_energy_ev_per_atom": {"mean": -3.313, "standard_error": 0.007, "cells": 6}, "reuss_lower_bound_on_youngs_modulus_gpa": 102.526, "neighbours": {"Hf": {"N": {"number": 1.356, "median_distance_angstrom": 2.125}, "O": {"number": 4.724, "median_distance_angstrom": 2.111}}, "N": {"Hf": {"number": 1.639, "median_distance_angstrom": 2.125}, "Y": {"number": 0.542, "median_distance_angstrom": 2.463}, "Zr": {"number": 1.736, "median_distance_angstrom": 2.156}}, "O": {"Hf": {"number": 1.343, "median_distance_angstrom": 2.111}, "Y": {"number": 0.837, "median_distance_angstrom": 2.308}, "Zr": {"number": 1.353, "median_distance_angstrom": 2.152}}, "Y": {"N": {"number": 0.886, "median_distance_angstrom": 2.463}, "O": {"number": 5.818, "median_distance_angstrom": 2.308}}, "Zr": {"N": {"number": 1.437, "median_distance_angstrom": 2.156}, "O": {"number": 4.759, "median_distance_angstrom": 2.152}}}, "spectrum": {"note": "Near and below the gap it includes the defect states that so fast a quench leaves.", "photon_energy_ev": [2.7, 3.2, 3.7, 4.2, 4.7, 5.2, 5.7, 6.2, 6.7], "epsilon_2": [0.0, 0.0, 0.004, 0.353, 1.047, 2.111, 3.184, 4.092, 4.742]}, "notes_on_the_results": {"remarks": ["1 of the 6 melts showed Bragg peaks at first, and ended amorphous only when cooled again, faster.", "HSE06's highest filled and lowest empty levels at Γ, which may be a defect's, lie 3.85, 3.72, 3.86, 3.91 eV apart in the cells. It puts the six levels on each side of the gap 0.89 eV further apart, on average, than r²SCAN does.", "Tauc's line is fitted to the cells' mean r²SCAN spectrum of independent electrons, raised by that much, where α is 30,000 to 200,000 cm⁻¹. α first reaches 10,000 cm⁻¹ at 4.05 eV and 100,000 cm⁻¹ at 4.75 eV.", "The cells' own indices are 2.266, 2.270, 2.272, 2.254, and those cells' mean density is 7.150 g/cm³."]}, "run_times": ["melt and quench on the learned potential PET-MAD-S 1.6 (with VASP's single points, to correct its pressure), 6 runs (96 to 104 atoms): 4,488 to 13,851 s each on 4 vCPUs (AMD EPYC).", "r²SCAN+rVV10 relaxation in VASP, 6 runs (96 to 104 atoms): 276 to 2,004 s each on 16 vCPUs (AMD EPYC, Intel Xeon).", "r²SCAN response to a field in VASP, 4 runs (96 to 104 atoms): 943 to 3,482 s each on 16 vCPUs (AMD EPYC, Intel Xeon).", "r²SCAN+rVV10 force constants in VASP, 4 runs (96 to 104 atoms): 261 to 877 s each on 16 vCPUs (AMD EPYC, Intel Xeon).", "r²SCAN+rVV10 elastic constants in VASP, 6 runs (96 to 104 atoms): 711 to 1,270 s each on 16 vCPUs (AMD EPYC).", "HSE06 levels in VASP, 4 runs (96 to 104 atoms): 236 to 328 s each on 16 vCPUs (AMD EPYC).", "r²SCAN optical spectrum in VASP, 4 runs (96 to 104 atoms): 529 to 866 s each on 16 vCPUs (AMD EPYC, Intel Xeon)."]}